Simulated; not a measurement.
{"material": "amorphous SiO₂/largely crystalline HfO₂ with an oxide layer of 50% Ce and 50% W", "family": "dipole layers between amorphous silica and largely crystalline hafnia", "design": {"dopant": "Ce", "codopant": "W", "share": 50}, "added_cations_1e14_per_cm2": {"Ce": 3.63, "W": 3.63}, "method": "Learned potentials made this structure. NEP89 quenched the two films, and PET-MAD relaxed them, and then, with every mass set to 25 u, melted the middle of the stack at 5000 K, held it at 3200 K for 4.5 ps, cooled it to 1400 K in 9 ps and then to 100 K, and relaxed it. r²SCAN at 500 eV (PAW, Γ point, dipole correction) then relaxed it for up to 12 steps, towards 0.12 eV/Å. Atoms tagged 0 stayed where the potentials put them, and those tagged 2 moved as one body. The undoped stacks' and crystalline oxides' values were calculated beforehand in the DFT code, with the same PAW files. A threshold shift is the vacuum step of a blank, which is the same stack with a layer of HfO₂, less this stack's.", "check_against_measurements": "This method missed its check: for six elements, differences between mean shifts were 0.32 V off, where 0.25 was allowed and predicting no change gives 0.44. That supports a large change's direction, and not its size. The other quantities are unchecked. No measured shift was compared for Ce. No measured shift was compared for W.", "limits": "There is no silicon channel, gate metal or fixed charge, and the layer was put at the interface by hand. The potentials have no explicit long-range electrostatics. PET-MAD's energies favour large dipoles more than r²SCAN's do, so it probably exaggerates differences between layers. The slab's free faces can set its gap. The melt's height is fixed by an assumed volume for each oxide, which the added thickness mostly repeats.", "note": "This is one small glass. Its step scatters from glass to glass by 0.6 to 1.2 V, depending on the layer, so only the mean of many is a prediction. A state's shares are as the DFT code divides it among the atoms, and another division would give other shares.", "zero_of_the_shifts": "The blank only adds HfO₂ to HfO₂, which should shift nothing, yet its vacuum step lies 0.26 ± 0.05 V from that of the stack with no layer, for an unknown cause. So the zero of these shifts is unsure by about that much, and those from the blank were mostly more negative than the measured ones.", "threshold_shift_of_all_cells_V": {"mean": -0.465, "standard_error": 0.059, "cells": 124, "mean_from_the_stack_with_no_layer": -0.196}, "r2SCAN": {"vacuum_step_hafnia_less_silica_eV": -2.323, "slab_gap_eV": 1.53, "highest_filled_state_shares": {"Si": 0.04, "O": 0.96, "Hf": 0.0, "W": 0.0, "Ce": 0.0}, "lowest_empty_state_shares": {"Si": 0.0, "O": 0.04, "Hf": 0.0, "W": 0.0, "Ce": 0.96}, "threshold_shift_V": 0.528, "largest_force_left_eV_per_angstrom": 0.468, "dopants": {"Ce": {"effective_coordination_number": 5.06, "oxygen_bond_angstrom": 2.233, "share_of_its_oxygens_on_Si": 0.3, "share_of_its_oxygens_on_Hf": 0.55}, "W": {"effective_coordination_number": 4.51, "oxygen_bond_angstrom": 1.835, "share_of_its_oxygens_on_Si": 0.0, "share_of_its_oxygens_on_Hf": 0.75}}, "Si_O_Si_bridges": 45, "oxygens_on_one_Si": 7, "O_O_bonds": 0}, "structure_from_the_learned_potentials": {"cell_angstrom": [10.5, 10.5, 30.0], "elements": "Si O O Si O O Si O O O O O O O O O O O Si Si O Si O O O O Si Si O O Si O O Si Si O Si O Si Si O O O O Si Si O O O O O O O Si Si O O O Si Si Si O O Si O O O Si O O O Si O O O O Hf O O O O Hf O O O O Hf O O O O O O Hf O Hf O O Hf O O O O Hf Hf Hf Hf Hf O Hf Hf Hf Hf O Hf Hf Hf O Hf O O O O Hf O Hf O O O O O O O O O O Hf O O Hf O Hf O O O W O O Ce O O O O W Ce O O O O W O O O O O Ce W O O O Ce O", "tags": "0010011010001101100100001001101110110010011110000110110111001001011101011112112111121122221212222122122211212111212211221112211122121222112221121111111111111111111111111111", "positions_angstrom": [[9.808, 4.388, 6.025], [6.827, 3.411, 7.819], [10.146, 6.932, 12.14], [0.954, 9.727, 6.472], [6.502, 7.398, 5.476], [4.628, 6.669, 10.061], [2.972, 4.49, 9.136], [2.878, 5.903, 8.381], [8.632, 7.466, 9.821], [0.759, 0.532, 5.487], [5.803, 4.938, 6.028], [9.678, 7.114, 7.48], [5.165, 5.538, 12.188], [4.285, 1.164, 11.603], [9.866, 4.404, 7.64], [3.087, 8.446, 9.071], [9.594, 1.514, 11.913], [4.779, 7.23, 7.313], [6.358, 0.833, 6.46], [8.636, 0.387, 11.236], [8.28, 4.0, 5.631], [10.03, 7.358, 5.917], [0.396, 3.266, 5.532], [7.738, 0.859, 7.359], [6.412, 4.535, 10.038], [0.888, 8.255, 5.791], [6.811, 3.658, 6.222], [10.085, 7.104, 10.528], [2.38, 9.916, 11.155], [4.859, 0.7, 7.176], [0.097, 4.293, 9.063], [3.044, 5.681, 13.072], [9.903, 10.087, 17.383], [3.263, 0.778, 7.611], [5.817, 3.42, 9.039], [3.063, 4.713, 10.737], [3.914, 7.117, 8.656], [10.159, 9.804, 7.494], [5.804, 1.683, 11.342], [6.037, 6.415, 6.672], [4.265, 3.652, 8.638], [9.017, 5.469, 14.472], [5.92, 1.99, 9.761], [1.6, 3.758, 8.777], [3.736, 6.058, 11.443], [0.844, 1.93, 6.337], [7.196, 6.24, 7.83], [6.655, 10.052, 5.479], [10.175, 5.834, 5.35], [0.395, 3.724, 12.542], [0.079, 5.7, 9.854], [2.39, 1.992, 6.9], [0.626, 8.271, 10.079], [2.883, 0.9, 10.788], [7.415, 8.677, 5.874], [8.974, 9.564, 12.091], [10.008, 3.187, 10.081], [3.19, 0.976, 9.203], [9.21, 0.554, 8.006], [8.287, 7.394, 8.248], [0.205, 2.575, 11.425], [6.299, 2.237, 5.616], [8.869, 8.301, 5.229], [2.187, 8.495, 10.431], [10.222, 1.77, 7.537], [5.993, 3.086, 12.197], [7.052, 0.692, 11.611], [6.364, 4.598, 11.629], [7.6, 8.695, 7.516], [8.944, 0.366, 9.617], [2.43, 9.941, 7.14], [7.672, 5.933, 13.686], [4.349, 2.803, 19.147], [8.08, 0.246, 19.225], [6.273, 2.584, 20.751], [6.302, 8.952, 24.76], [4.527, 6.78, 20.67], [0.939, 8.282, 19.07], [2.803, 8.954, 24.762], [2.633, 0.146, 21.065], [9.714, 5.397, 21.106], [9.883, 4.186, 19.431], [1.088, 0.389, 19.232], [4.548, 6.549, 22.757], [0.804, 5.68, 15.576], [8.274, 2.955, 19.253], [4.546, 2.551, 24.333], [9.8, 6.513, 24.718], [1.05, 9.274, 22.948], [2.8, 3.7, 24.771], [2.751, 4.412, 17.49], [6.297, 1.258, 24.704], [5.452, 4.735, 16.964], [2.8, 10.389, 23.228], [1.042, 1.303, 22.748], [6.302, 10.389, 23.231], [4.546, 1.298, 22.748], [6.359, 7.261, 17.127], [9.801, 10.393, 23.234], [9.802, 8.956, 24.766], [2.204, 9.764, 17.047], [4.551, 9.272, 22.942], [8.05, 1.302, 22.752], [4.552, 7.805, 24.338], [8.79, 9.071, 14.009], [8.047, 1.576, 20.704], [1.047, 2.551, 24.338], [1.327, 3.876, 16.366], [6.295, 3.7, 24.761], [9.756, 9.412, 19.432], [7.998, 6.77, 20.547], [1.014, 6.896, 20.669], [8.053, 7.805, 24.339], [7.588, 7.549, 13.648], [6.298, 5.14, 23.237], [2.799, 5.14, 23.244], [2.732, 9.328, 19.184], [8.24, 5.534, 18.938], [1.051, 7.807, 24.343], [9.798, 1.261, 24.709], [2.865, 5.399, 21.129], [6.148, 7.958, 20.46], [3.979, 6.572, 15.74], [9.8, 5.143, 23.245], [8.053, 6.551, 22.756], [2.779, 4.149, 19.462], [9.942, 0.164, 21.097], [4.502, 10.409, 19.276], [8.051, 4.025, 22.951], [8.054, 9.274, 22.946], [6.33, 5.471, 21.054], [2.8, 6.512, 24.714], [10.019, 4.285, 17.349], [2.796, 1.258, 24.699], [1.049, 4.027, 22.956], [6.303, 6.51, 24.709], [6.457, 9.531, 19.177], [2.836, 7.975, 20.764], [4.545, 4.022, 22.946], [8.048, 2.554, 24.338], [9.797, 3.702, 24.77], [4.544, 1.423, 20.636], [5.193, 1.596, 15.145], [1.046, 6.554, 22.76], [1.676, 1.906, 11.172], [0.746, 0.023, 16.326], [1.098, 2.888, 19.178], [7.16, 2.276, 16.931], [0.867, 5.562, 13.37], [1.061, 5.476, 19.301], [2.646, 2.578, 21.006], [7.732, 0.076, 14.831], [9.357, 7.962, 15.69], [6.555, 0.925, 15.997], [4.431, 4.567, 14.488], [4.039, 7.826, 18.475], [6.42, 5.269, 14.5], [6.109, 10.155, 17.199], [7.725, 5.207, 12.217], [4.822, 6.468, 17.282], [4.523, 5.489, 19.114], [0.242, 9.966, 14.708], [9.737, 7.93, 20.904], [6.33, 0.122, 21.053], [2.64, 7.326, 11.453], [9.237, 6.202, 16.545], [1.092, 1.556, 20.647], [10.028, 2.592, 20.98], [2.526, 3.749, 14.747], [0.937, 1.802, 16.29], [6.336, 3.912, 18.916], [8.146, 8.248, 18.99]]}, "structure_after_r2SCAN": {"cell_angstrom": [10.5, 10.5, 30.0], "elements": "Si O O Si O O Si O O O O O O O O O O O Si Si O Si O O O O Si Si O O Si O O Si Si O Si O Si Si O O O O Si Si O O O O O O O Si Si O O O Si Si Si O O Si O O O Si O O O Si O O O O Hf O O O O Hf O O O O Hf O O O O O O Hf O Hf O O Hf O O O O Hf Hf Hf Hf Hf O Hf Hf Hf Hf O Hf Hf Hf O Hf O O O O Hf O Hf O O O O O O O O O O Hf O O Hf O Hf O O O W O O Ce O O O O W Ce O O O O W O O O O O Ce W O O O Ce O", "tags": "0010011010001101100100001001101110110010011110000110110111001001011101011112112111121122221212222122122211212111212211221112211122121222112221121111111111111111111111111111", "positions_angstrom": [[9.808, 4.388, 6.025], [6.827, 3.411, 7.819], [10.143, 7.03, 12.106], [0.954, 9.727, 6.472], [6.502, 7.398, 5.476], [4.644, 6.666, 10.05], [2.972, 4.485, 9.131], [2.878, 5.903, 8.381], [8.636, 7.451, 9.819], [0.759, 0.532, 5.487], [5.803, 4.938, 6.028], [9.678, 7.114, 7.48], [5.257, 5.553, 12.137], [4.291, 1.13, 11.599], [9.866, 4.404, 7.64], [3.119, 8.452, 9.093], [9.625, 1.447, 11.925], [4.779, 7.23, 7.313], [6.358, 0.833, 6.46], [8.648, 0.348, 11.225], [8.28, 4.0, 5.631], [10.03, 7.358, 5.917], [0.396, 3.266, 5.532], [7.738, 0.859, 7.359], [6.436, 4.502, 10.021], [0.888, 8.255, 5.791], [6.811, 3.658, 6.222], [10.102, 7.106, 10.466], [2.386, 9.886, 11.18], [4.859, 0.7, 7.176], [0.088, 4.264, 9.066], [3.128, 5.585, 13.063], [10.565, 8.992, 17.014], [3.263, 0.778, 7.611], [5.815, 3.399, 9.028], [3.102, 4.701, 10.734], [3.914, 7.117, 8.656], [10.159, 9.804, 7.494], [5.809, 1.638, 11.315], [6.037, 6.415, 6.672], [4.265, 3.652, 8.638], [9.09, 4.866, 14.517], [5.916, 1.964, 9.742], [1.599, 3.751, 8.796], [3.795, 6.042, 11.424], [0.844, 1.93, 6.337], [7.196, 6.24, 7.83], [6.655, 10.052, 5.479], [10.175, 5.834, 5.35], [0.425, 3.694, 12.523], [0.086, 5.665, 9.897], [2.39, 1.992, 6.9], [0.667, 8.243, 10.031], [2.884, 0.868, 10.787], [7.415, 8.677, 5.874], [8.995, 9.459, 11.945], [10.002, 3.155, 10.083], [3.195, 0.949, 9.208], [9.21, 0.554, 8.006], [8.287, 7.394, 8.248], [0.207, 2.534, 11.421], [6.299, 2.237, 5.616], [8.869, 8.301, 5.229], [2.215, 8.472, 10.442], [10.222, 1.77, 7.537], [5.948, 3.066, 12.169], [7.073, 0.682, 11.61], [6.434, 4.567, 11.601], [7.6, 8.695, 7.516], [8.944, 0.368, 9.61], [2.43, 9.941, 7.14], [7.847, 5.56, 13.716], [4.975, 2.009, 18.822], [8.697, -0.718, 18.907], [6.93, 1.699, 20.368], [6.946, 8.062, 24.412], [5.237, 5.908, 20.333], [1.64, 7.424, 18.75], [3.448, 8.065, 24.414], [3.279, -0.738, 20.705], [10.36, 4.497, 20.763], [10.481, 3.304, 19.072], [1.713, -0.468, 18.876], [5.192, 5.66, 22.409], [1.257, 4.913, 15.361], [8.939, 2.015, 18.884], [5.191, 1.662, 23.986], [10.444, 5.624, 24.37], [1.694, 8.384, 22.6], [3.444, 2.81, 24.423], [3.244, 3.423, 17.038], [6.942, 0.369, 24.356], [6.021, 3.962, 16.657], [3.445, 9.499, 22.88], [1.687, 0.414, 22.401], [6.946, 9.5, 22.884], [5.19, 0.409, 22.4], [7.278, 6.308, 16.663], [10.446, 9.504, 22.886], [10.446, 8.067, 24.418], [2.898, 8.919, 16.735], [5.195, 8.382, 22.594], [8.695, 0.413, 22.404], [5.196, 6.916, 23.99], [9.421, 8.434, 13.604], [8.694, 0.656, 20.337], [1.692, 1.662, 23.99], [1.748, 2.995, 15.962], [6.939, 2.811, 24.413], [10.396, 8.504, 19.102], [8.667, 5.869, 20.242], [1.709, 6.015, 20.314], [8.697, 6.916, 23.991], [7.91, 7.172, 13.805], [6.943, 4.25, 22.889], [3.443, 4.251, 22.896], [3.414, 8.522, 18.883], [8.818, 4.623, 18.634], [1.695, 6.918, 23.995], [10.442, 0.371, 24.361], [3.506, 4.526, 20.76], [6.912, 7.081, 20.328], [4.46, 6.054, 15.761], [10.444, 4.254, 22.897], [8.698, 5.662, 22.408], [3.385, 3.306, 19.035], [10.582, -0.718, 20.748], [5.15, 9.664, 18.915], [8.695, 3.136, 22.603], [8.698, 8.385, 22.598], [6.942, 4.563, 20.701], [3.445, 5.623, 24.367], [10.53, 3.503, 17.021], [3.44, 0.369, 24.351], [1.694, 3.137, 22.608], [6.948, 5.62, 24.361], [7.016, 8.581, 18.924], [3.537, 7.098, 20.372], [5.19, 3.133, 22.598], [8.693, 1.664, 23.99], [10.442, 2.813, 24.423], [5.18, 0.614, 20.299], [5.817, 0.19, 14.78], [1.69, 5.665, 22.413], [1.678, 1.876, 11.153], [1.401, -0.868, 16.026], [1.698, 2.029, 18.847], [7.36, 1.398, 16.811], [0.978, 5.537, 13.336], [1.675, 4.632, 18.914], [3.269, 1.711, 20.646], [8.613, -0.581, 14.803], [10.413, 7.017, 14.911], [7.166, -0.08, 15.807], [4.515, 4.242, 14.178], [5.185, 7.148, 18.354], [6.509, 4.882, 14.304], [6.815, 9.046, 16.912], [7.865, 5.044, 12.155], [5.658, 5.722, 17.01], [5.073, 4.709, 18.709], [0.995, 9.224, 14.35], [10.416, 7.036, 20.566], [6.938, -0.751, 20.732], [2.652, 7.284, 11.471], [9.808, 5.621, 16.393], [1.71, 0.706, 20.296], [10.652, 1.705, 20.665], [2.898, 2.997, 14.308], [1.448, 0.926, 16.078], [6.98, 2.987, 18.508], [8.816, 7.288, 18.637]]}, "run_times": ["melt and quench of 2 cells with the learned potential PET-MAD, 64 runs (172 atoms): 3,196 to 5,453 s each on 4 vCPUs (AMD EPYC).", "r²SCAN relaxation, 128 runs (172 atoms): 432 to 8,788 s each on 16 vCPUs (AMD EPYC, Intel Xeon).", "HSE06 single point, 4 runs (172 atoms): 599 to 1,943 s each on 16 vCPUs (AMD EPYC, Intel Xeon)."]}